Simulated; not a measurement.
{"formula": "Ba2ScAg3Bi4", "space_group": "P-4m2", "property": "relaxed structure and formation energy", "method": {"name": "r²SCAN+rVV10", "program": "dft", "known_error": "On compounds with a large volume per atom in our tests, it missed measured formation enthalpies by 0.06 eV per atom and volumes by 1.7% on average. Its competing phases and elements may have used any of our builds. Put on one zero, their energies agreed within 0.13 meV per atom in nine of ten, but about one magnetic run in fifty ended in another state."}, "notes": ["A learned potential took the relaxation's first steps, and DFT finished it. No distortion of lower symmetry was looked for, except any that an order of spins or orbitals brings, so the crystal may be unstable against one.", "The hull is built from a list of measured and predicted phases of these elements, in the same method. Most of those were relaxed by a learned potential and then loosely by DFT, which in a few left the potential's cell as it was.", "In our tests the cohesive energies of 22 transition metals missed by 0.4 eV per atom on average, and a compound carries its elements' errors in proportion.", "Without spin–orbit coupling, which lowers free atoms of Tl, Pb, Bi and Po, the cohesive energy is too high.", "The states at the Fermi level are averaged over about 0.1 eV.", "A label such as Ag1 counts that element's sites, in the structure's order.", "Our list of phases has no other structure of this formula, so none was compared."], "caution": "Some of these results are doubtful; see the notes after them.", "structure": {"cell": {"a": 4.963, "c": 12.024}, "sites": [["Ba", "2g", 0, 0.5, 0.2682], ["Sc", "1a", 0, 0, 0], ["Ag", "1b", 0.5, 0.5, 0], ["Ag", "2g", 0, 0.5, 0.6291], ["Bi", "1c", 0.5, 0.5, 0.5], ["Bi", "1d", 0, 0, 0.5], ["Bi", "2g", 0, 0.5, 0.8648]], "relaxed_in": "r²SCAN+rVV10", "before_relaxation": {"source": "a calculated one from the Alexandria database", "space_group": "P-4m2", "cell": {"a": 4.998, "c": 12.365}, "sites": [["Ba", "2g", 0, 0.5, 0.2653], ["Sc", "1a", 0, 0, 0], ["Ag", "1b", 0.5, 0.5, 0], ["Ag", "2g", 0, 0.5, 0.6325], ["Bi", "1c", 0.5, 0.5, 0.5], ["Bi", "1d", 0, 0, 0.5], ["Bi", "2g", 0, 0.5, 0.866]]}}, "values": {"formation_energy_eV_per_atom": -0.57, "energy_above_hull_meV_per_atom": 85, "cohesive_energy_eV_per_atom": 3.41, "band_gap_eV": 0.0, "states_at_fermi_level_per_eV_per_atom": 0.42, "unenhanced_sommerfeld_coefficient_mJ_per_K2_per_mol_of_atoms": 0.99, "density_g_per_cm3": 8.29, "volume_Å3_per_atom": 29.62, "magnetic_order": "ferromagnetic", "kind_of_order_is_decided_in_this_method": false, "net_moment_μB_per_formula_unit": 0.49, "formation_energy_with_spin_orbit_eV_per_atom": -0.548, "band_gap_with_spin_orbit_eV": 0.0, "states_at_fermi_level_with_spin_orbit_per_eV_per_atom": 0.47, "dimensions_of_bonding": 3, "is_polar": false, "nearest_neighbours_Å": {"Ag–Bi": 2.83, "Sc–Bi": 2.97, "Ba–Ag": 3.72}, "neighbours": {"Ba": "6 Ag (4 at 3.72 and 2 at 4.07 Å), 8 Bi (4 at 3.73 and 4 at 3.86 Å) and 2 Sc at 4.07 Å", "Sc": "4 Bi at 2.97 Å, 4 Ag at 3.51 Å and 4 Ba at 4.07 Å", "Ag1": "4 Bi at 2.97 Å, 4 Sc at 3.51 Å and 4 Ba at 4.07 Å", "Ag2": "5 Bi (1 at 2.83 and 4 at 2.93 Å) and 4 Ba at 3.72 Å", "Bi1 and Bi2": "4 Ag at 2.93 Å, 4 Bi at 3.51 Å and 4 Ba at 3.73 Å [distorted cuboctahedron]", "Bi3": "3 Ag (1 at 2.83 and 2 at 2.97 Å), 2 Sc at 2.97 Å and 4 Ba at 3.86 Å"}, "lowest_mixture_of_other_formulas": [{"formula": "BaAgBi", "space_group": "P6_3/mmc", "share_of_atoms": 0.3, "formation_energy_eV_per_atom": -0.791, "structure_is_from": "the Materials Project"}, {"formula": "BaBi2", "space_group": "P2_1/m", "share_of_atoms": 0.3, "formation_energy_eV_per_atom": -0.817, "structure_is_by_analogy": true}, {"formula": "ScBi", "space_group": "P6_3/mmc", "share_of_atoms": 0.2, "formation_energy_eV_per_atom": -0.864, "structure_is_from": "our own calculations"}, {"formula": "Ag", "share_of_atoms": 0.2}], "energy_above_that_mixture_meV_per_atom": 85}, "notes_on_the_results": {"notes": ["The values with spin–orbit coupling rest on a further run, with no atom moved and the spins started along c. All the others leave it out. In our tests on four compounds of Pb, formation energies lay 0.12 eV per atom below measured enthalpies on average without the coupling, and 0.03 below with it. The coupling's change in the states at the Fermi level is only rough, above all near a band's edge, since its tetrahedra aren't corrected for the bands' curvature.", "The formation energy is relative to bcc Ba, hcp Sc (ferromagnetic in r²SCAN+rVV10, unlike the real metal; the moments lower that metal by about 40 meV per Sc atom), fcc Ag and rhombohedral Bi.", "The magnetic order is undecided, since the lowest states are too close to rank with confidence. DFT often gives a metal weak moments that the real one lacks, so this one's may not be real."]}, "run_times": {"relaxation_and_ground_state": ["The learned potential PET-MAD, first guess at the structure, which DFT may not use (10 atoms): 12 s on 4 vCPUs (Intel Xeon).", "r²SCAN+rVV10 single point, 6 runs (10 atoms): from 12 s (100 k-points, light settings) to 27 s (128 k-points, spin-polarised, light settings) on 4 vCPUs (AMD EPYC), summing to 2.2 min.", "r²SCAN+rVV10 single point, 8 runs (spin-polarised): from 15 s (20 atoms, 50 k-points, light settings) to 51 s (20 atoms, 75 k-points, light settings) on 16 vCPUs, summing to 4.0 min.", "r²SCAN+rVV10 relaxation (10 atoms, 128 k-points, spin-polarised, 5 steps): 22 s on 16 vCPUs (AMD EPYC).", "r²SCAN+rVV10 single point with band energies (10 atoms, 288 k-points, bands at 102 k-points, spin-polarised): 41 s on 16 vCPUs (AMD EPYC).", "r²SCAN+rVV10 single point with density of states (10 atoms, 64 k-points, 512-point k-mesh for the density of states, spin-polarised): 22 s on 16 vCPUs (AMD EPYC).", "r²SCAN+rVV10+SOC single point with density of states (10 atoms, 64 k-points, 512-point k-mesh for the density of states): 46 s on 16 vCPUs (AMD EPYC).", "Together these used 1.8 vCPU-hours."]}}